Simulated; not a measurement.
{"formula": "ScHf5Ir6", "space_group": "Immm", "property": "orbital make-up of the electronic states", "method": {"name": "r²SCAN, with Löwdin's projections of the states", "program": "our DFT code", "known_error": "In our tests on 61 crystals, our DFT code and VASP agreed within 0.05 eV on a centre and 1 point on a share nine times in ten, but another choice of orbitals often changes a share by 10 to 60% of itself, and typically moves a centre by 0.1 eV, or by 0.3 for an early metal's d and 0.7 for a metal's p."}, "notes": ["Our DFT code projects the states on free atoms' orbitals, made orthogonal by Löwdin's method, and our own script averages over energy, so counts and shares are approximate.", "A shell's centre is the mean energy of the middle 80% of its filled states, over all its element's atoms, and its marks are the means around their 10% and 90% points. Its count includes its share of the bonds, so a formally empty shell has one too.", "Energies are from the Fermi level, and states are counted down to −12 eV, or −17 for Sc 3d and Hf 5d. A shell may have gaps between its marks, so its centre is a mean and needn't be a level. Weight in a distant band can pull a mark far out, and the centre too.", "Densities of states are of both spins, and are converged to about 5%, except beside narrow peaks and in dips. Those at the Fermi level are averaged over about 0.1 eV, so beside a steep edge they take in its tail.", "The rest of the states lies in shells that aren't named, such as most elements' outer s, or in no orbital, as between the atoms. Most metals' empty p shells aren't projected on, so their neighbours' counts and shares take in part of that weight.", "The d shell of Sc is wide enough to take in part of the neighbours' states, so its weight in the filled states and at the Fermi level can be too high.", "These states are calculated without spin–orbit coupling, which would split Hf 5d and Ir 5d."], "structure": {"cell": {"a": 4.401, "b": 7.2, "c": 13.046}, "sites": [["Sc", "2a", 0, 0, 0], ["Hf", "2d", 0.5, 0, 0.5], ["Hf", "4i", 0, 0, 0.3246], ["Hf", "4j", 0.5, 0, 0.1552], ["Ir", "4h", 0, 0.2295, 0.5], ["Ir", "8l", 0, 0.2619, 0.1679]], "relaxed_in": "r²SCAN", "starting_structure": "a calculated one from the Alexandria database"}, "values": {"filled_shells": {"Sc 3d": {"electrons_per_atom": 1.9, "centre_eV": -2.7, "lower_mark_eV": -5.3, "upper_mark_eV": -0.2}, "Hf 5d": {"electrons_per_atom": 3.0, "centre_eV": -3.59, "lower_mark_eV": -5.8, "upper_mark_eV": -0.8}, "Ir 5d": {"electrons_per_atom": 7.9, "centre_eV": -3.56, "lower_mark_eV": -5.3, "upper_mark_eV": -1.9}}, "states_at_the_fermi_level_per_eV_per_atom": 0.67, "mean_states_per_eV_per_atom_in_ranges_from_the_fermi_level": {"−1.5 to 0 eV": 0.39, "−0.3 to 0 eV": 0.53, "0 to 0.3 eV": 0.63, "0 to 1.5 eV": 0.89}, "shares_at_the_fermi_level_percent": {"Hf 5d": 44, "Ir 5d": 26, "Sc 3d": 13, "the rest": 17}, "states_at_the_fermi_level_per_eV_per_atom_of_its_element": {"Sc 3d": 1.01, "Hf 5d": 0.7, "Ir 5d": 0.35}}, "ground_state": {"method": "r²SCAN", "program": "our DFT code", "energy_above_hull_meV_per_atom": 72, "magnetic_order": "none"}, "notes_on_the_results": {"notes": ["Within 1.5 eV of the Fermi level the density of states, per eV and atom and averaged over about 0.1 eV, is highest (1.08) at +0.85 eV. Within 1.5 eV of the Fermi level it is lowest (0.30) at −0.75 eV."]}, "run_times": {"this_property": ["Our DFT code, r²SCAN single point with density of states (12 atoms, 9×9×9 k-mesh, 16×16×16 k-mesh for the density of states): 2.4 min on 16 vCPUs (Intel Xeon)."]}}